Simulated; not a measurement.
{"formula": "LaIr4Zn", "space_group": "P-6m2", "property": "optical response and colour of a metal", "method": {"name": "r²SCAN", "program": "dft", "known_error": "In our tests on 21 metals, its reflectance near 633 nm missed the measured one by 4 percentage points in the median, but by 19 to 28 in copper, TiN and AuAl₂, and in an earlier test by 38 in VN."}, "notes": ["The spectrum is that of independent particles, without local fields or spin–orbit coupling. The free electrons' damping isn't calculated, but taken as 0.1 eV. The transitions between bands are smeared by 0.1 eV, and their lifetimes, which would smooth peaks and dips, are left out.", "A reflectance is a flat surface's at normal incidence, and the colour is that of its mirror reflection in daylight. They and ε are means over polarisations. The film is free-standing and has that mean ε, and the sunlight is AM1.5G. The sphere is far smaller than the wavelength, and a value for a range is a mean over photon energy. The dip is the lowest clear local minimum from 390 to 750 nm, and its place is only rough.", "r²SCAN misplaces the f levels of La, so the transitions from or to them are unreliable.", "The lowest plasmon is taken as the first energy at which ε₁ rises through zero with an ε₂ under 2, or under 5 if that zero is sharp. The strongest peak of energy loss can lie far higher. Over 8 eV ε₁ often grazes zero, so the plasmon can be many eV wide, and another zero could have counted. Its energy hasn't been tested against measurement."], "structure": {"cell": {"a": 5.371, "c": 4.218}, "sites": [["La", "1a", 0, 0, 0], ["Ir", "1c", "1/3", "2/3", 0], ["Ir", "3k", 0.501, 0.499, 0.5], ["Zn", "1e", "2/3", "1/3", 0]], "relaxed_in": "r²SCAN", "starting_structure": "a guess, made by putting other elements into another crystal's structure, and relaxing or resizing it with learned potentials"}, "values": {"unscreened_plasma_energy_of_free_electrons_eV": 3.4, "least_unscreened_plasma_energy_over_polarisations_eV": 2.71, "polarisation_of_plasmon_and_onset": "across c", "lowest_plasmon_eV": 14.24, "interband_onset_eV": null, "reflectance_percent": {"450 nm": 52, "550 nm": 58, "633 nm": 62, "650 nm": 63}, "permittivity_at_633_nm": {"ε1": -5.4, "ε2": 25}, "dip_in_reflectance": {"wavelength_nm": 430, "reflectance_percent": 50}, "interband_ε2": {"0.5 eV": 92, "0.75 eV": 65, "1 eV": 52, "1.25 eV": 51, "1.5 eV": 33, "2 eV": 23, "3 eV": 19, "5 eV": 7.7}, "plasmonic_quality_−ε1/ε2_at_633_nm": 0.22, "colour_CIELAB": {"L*": 81, "a*": 1, "b*": 5, "C*": 5}, "sunlight_absorbed_by_an_opaque_piece_percent": 37, "daylight_through_a_10_nm_film_percent": 20, "width_of_hyperbolic_range_eV": 0.0, "absorption_of_a_small_sphere_in_water_um2_per_um3": {"400 to 700 nm": 13, "700 to 1350 nm": 3.7}, "mean_interband_ε2_from_800_to_2500_nm": 57}, "ground_state": {"method": "r²SCAN", "program": "dft", "energy_above_hull_meV_per_atom": 0, "magnetic_order": "none"}, "notes_on_the_results": {"notes": ["The free electrons' plasma energy is 3.40 eV (3.7 across c and 2.7 along c). The plasmon is given for light polarised across c, where the crystal conducts best. That polarisation's ε₁ first rises through zero at 0.87 eV, but with an ε₂ of 53 that is too damped to count as a plasmon. The lowest zero that is sharp, or has little loss, is the plasmon at 14.24 eV.", "For light polarised across c, the ε₂ of the transitions between bands is already over 1 at 0.3 eV, the lowest energy that is looked at, so no onset is given. A clear window, in which it stays under 1 just above the plasmon, is looked for only where the plasmon lies under 5 eV.", "At 633 nm, by axis, ε is −9.8 + 24i across c and 3.4 + 26i along c. Depending on the polarisation, it reflects 65% across c and 56% along c, a contrast of 10 points by the unrounded values.", "The absorption of a small sphere of it in water has no strong, clear peak between 0.5 and 5 eV, but rises to 69 μm² per μm³ by 5 eV. The sphere's plasmon needs ε₁ near −3.5 and a small ε₂.", "From 1.56 eV to 2.58 eV, ε₁ is negative for one polarisation and positive for another, and that is the widest of several such stretches. But to count as hyperbolic it has to be larger in size than ε₂ in both, and no such range is 0.05 eV wide. Within that stretch it comes nearest at 1.70 eV, where ε is −9.4 + 30i across c and 7.3 + 23i along c."]}, "run_times": {"this_property": ["r²SCAN single point with independent-particle optics (6 atoms, 640 k-points, 111 bands, k·p interpolation between the k-points): 75 s on 4 vCPUs (AMD EPYC)."]}}